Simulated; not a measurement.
{"formula": "Y3Zn2Al7", "space_group": "R-3m", "property": "Bader charges", "method": {"name": "r²SCAN, with Bader's analysis of the density", "program": "our DFT code", "known_error": "In our tests on over 100 crystals, our DFT code's and VASP's mean charges of an element differed by 0.01 e in the median, and by about 0.3 e at most, in perchlorates, where our DFT code's match a calculation with all the electrons."}, "notes": ["Sites are numbered by element in the order of the structure's list, and are given only where an element's atoms differ by 0.05 e or more.", "A Bader charge is not an oxidation state: in a salt it's usually smaller, and in an alloy it also counts how the atoms share the space.", "Our own script averages the atoms' charges, and gives any maximum of the density on a bond between two like atoms of a non-metal or metalloid to those atoms.", "Electrons between the atoms, as in an electride, count as an atom's unless the density has a maximum there."], "structure": {"cell": {"a": 5.519, "c": 25.744}, "sites": [["Y", "3a", 0, 0, 0], ["Y", "6c", 0, 0, 0.1412], ["Zn", "6c", 0, 0, 0.3351], ["Al", "3b", 0, 0, 0.5], ["Al", "18h", 0.1637, 0.8363, 0.252]], "relaxed_in": "r²SCAN", "starting_structure": "a calculated one from the Alexandria database"}, "values": {"mean_charges_e": {"Y": 1.43, "Zn": -1.33, "Al": -0.23}, "charges_of_unlike_sites_e": {"Y1": 1.54, "Y2": 1.37, "Al1": -0.36, "Al2": -0.21}, "mean_basin_volumes_Å3": {"Y": 17.2, "Zn": 21.8, "Al": 18.8}}, "ground_state": {"method": "r²SCAN", "program": "our DFT code", "energy_above_hull_meV_per_atom": 30, "magnetic_order": "none"}, "run_times": {"this_property": ["Our DFT code, r²SCAN single point with Bader charges (12 atoms, 500 k-points): 25 s on 4 vCPUs (AMD EPYC)."]}}